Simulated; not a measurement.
{"material": "amorphous In₄₉Sn₃₇Si₁₄ oxide", "nominal_atomic_percent": {"In": 17.79, "O": 63.7, "Si": 5.08, "Sn": 13.43}, "how_its_cells_were_made": "The learned potential PET-MAD-S 1.6 cooled 6 melts of about 101 atoms (starting temperature 3400 to 4000 K) at 75 to 89 K/ps, with its pressure corrected to DFT's, to 45% of their starting temperature, and then to 300 K in a few ps. VASP, in r²SCAN+rVV10 without spin, then relaxed each glass's atoms and volume at 0 K. Springs kept the hot anions from pairing. So fast a quench leaves more disorder than a real glass has, and the composition may really crystallise or unmix.", "cell": "Number 3 of 6. One cell's values scatter about the glass's.", "atoms_in_the_cell": {"In": 18, "O": 65, "Si": 5, "Sn": 14}, "structure": {"method": "A learned potential's quench, last relaxed in r²SCAN+rVV10 by our DFT code.", "cubic_cell_side_angstrom": 11.0, "positions_angstrom": {"In": [[10.72, 2.82, 8.2], [0.35, 6.69, 2.18], [6.86, 2.69, 7.47], [2.41, 1.33, 10.71], [8.32, 4.75, 2.09], [5.51, 1.56, 4.73], [0.99, 6.1, 9.08], [5.99, 8.0, 6.78], [3.58, 5.51, 7.37], [8.7, 5.71, 7.46], [3.22, 5.38, 3.56], [3.9, 6.09, 0.12], [7.88, 1.09, 2.27], [1.11, 4.32, 5.53], [6.36, 7.5, 2.03], [0.64, 7.57, 5.49], [4.94, 3.33, 1.76], [10.35, 11.0, 0.52]], "O": [[5.04, 1.96, 6.68], [8.64, 3.32, 0.53], [1.06, 6.81, 0.1], [8.34, 8.9, 9.77], [1.39, 9.31, 6.27], [7.1, 6.85, 8.2], [5.79, 9.24, 8.64], [9.58, 7.05, 6.05], [1.9, 0.87, 6.18], [7.86, 0.83, 8.34], [0.32, 4.19, 9.63], [6.27, 9.23, 0.69], [1.39, 6.09, 6.91], [9.0, 5.1, 4.1], [3.67, 0.77, 4.21], [10.5, 7.91, 3.65], [1.76, 9.29, 8.96], [10.63, 9.08, 10.57], [10.24, 4.0, 6.42], [3.53, 1.66, 1.51], [1.57, 1.25, 8.76], [7.49, 9.64, 6.07], [2.97, 5.6, 9.35], [2.19, 3.43, 3.97], [9.88, 10.56, 5.11], [4.25, 7.25, 2.59], [6.0, 6.63, 0.1], [6.02, 1.44, 1.39], [7.87, 1.67, 5.8], [10.48, 4.88, 1.7], [5.1, 4.22, 10.91], [10.28, 1.77, 10.15], [5.11, 3.36, 3.87], [4.31, 5.55, 5.34], [10.48, 2.11, 4.29], [3.95, 10.85, 10.25], [3.57, 8.17, 10.58], [6.7, 0.16, 3.83], [1.4, 10.68, 0.57], [5.27, 4.3, 8.17], [6.88, 6.79, 5.21], [8.39, 6.85, 2.15], [10.06, 9.63, 7.98], [1.11, 0.18, 3.62], [7.36, 4.24, 6.05], [1.31, 5.99, 4.1], [6.27, 2.36, 9.58], [3.98, 9.89, 2.29], [4.05, 7.62, 7.45], [8.61, 3.56, 8.52], [2.39, 3.61, 7.04], [9.75, 0.23, 2.56], [10.44, 1.08, 7.21], [6.25, 5.3, 2.65], [0.99, 2.22, 1.24], [7.87, 2.91, 3.24], [3.3, 4.77, 1.64], [5.17, 9.44, 5.19], [8.31, 0.44, 0.32], [1.87, 8.27, 1.98], [7.34, 8.71, 3.58], [10.08, 7.02, 8.83], [3.7, 10.64, 7.35], [2.78, 8.61, 4.32], [3.69, 2.53, 9.36]], "Si": [[5.04, 3.44, 9.52], [9.79, 8.58, 9.24], [10.55, 0.49, 3.99], [3.26, 8.55, 2.78], [6.67, 9.74, 4.63]], "Sn": [[3.04, 10.25, 5.41], [1.65, 8.76, 10.99], [10.71, 3.46, 0.38], [6.12, 5.01, 4.65], [0.86, 10.67, 7.62], [8.19, 1.96, 10.0], [2.2, 1.71, 3.03], [8.79, 0.03, 6.76], [3.8, 9.22, 8.78], [8.71, 7.17, 4.21], [3.18, 1.8, 7.47], [5.03, 10.78, 0.89], [6.66, 8.02, 9.91], [8.94, 3.23, 4.95]]}}, "density": {"method": "The volume that VASP's r²SCAN+rVV10 gave after the learned potential's quench.", "known_error": "It was 4% from the measured density (root mean square) in 45 oxide glasses and dense films.", "g_per_cm3": 6.12}, "thermal_conductivity": {"method": "Calculated by the harmonic theory of Allen and Feldman, in r²SCAN+rVV10 without spin, by our plane-wave PAW DFT code. That relaxed the cell's atoms again at its volume, to 0.003 eV/Å, and found its force constants by perturbation theory, at 500 eV and Γ. They were interpolated to 4×4×4 wavevectors, with the long-ranged forces of the Born charges. A mode's diffusivity sums its couplings to the others by the heat flux, and we gave that sum's delta function a Gaussian's standard deviation of 1.1 meV, which is four spacings of the lower half of the modes. The modes have Bose–Einstein statistics, and the structure is frozen at every temperature. Anharmonicity, the long free paths of sound waves, any electrons' heat and a film's interfaces are left out.", "known_error": "It usually reads low, and it failed its check on films. For about 55 bulk oxide glasses at room temperature, it gave a median 0.8 of the measured value, and 0.65 to 1.1 for eight in ten. About a quarter of those were measured as diffusivities, which we multiplied by our own heat capacities. For 19 oxide and nitride films the median was 0.8 too, but that range was 0.5 to 1.6, and it predicted the changes between one laboratory's films no better than assuming none. In–Zn and In–Ga–Zn oxides read 0.45 to 0.75, and no oxide of Hf or Zr could be checked. Other temperatures are nearly unchecked, and the cold values can be much lower still, as Si₃N₄'s was at 100 K.", "at_300_k_w_per_m_k": 0.704, "along_x_y_and_z_at_300_k_w_per_m_k": [0.698, 0.635, 0.778], "by_temperature_w_per_m_k": {"100 K": 0.396, "150 K": 0.519, "200 K": 0.604, "250 K": 0.663, "300 K": 0.704, "400 K": 0.754, "500 K": 0.781, "600 K": 0.798}}, "dielectric_response": {"method": "Perturbation theory in r²SCAN+rVV10 by our DFT code, on a shifted 2×2×2 mesh, with the ions' part from the harmonic modes at Γ. One soft mode can dominate that part in a cell.", "known_error": "These weren't themselves checked against measurements. In 356 oxide cells both constants were a median 2% above those of a method in VASP, whose static constant erred by about 25% against measured oxides. That one was 1.6 to 1.8 times too high for five of nine films with much La or Zr, and only 0.4 to 0.6 of the four highest measured constants, those of Nb₂O₅, SrTa₂O₆, LaLuO₃ and a bismuth borate.", "electronic_dielectric_constant": 4.01, "static_dielectric_constant": 13.7, "mean_born_charges_e": {"In": 3.29, "O": -2.03, "Si": 3.36, "Sn": 3.97}}, "run_times": ["r²SCAN+rVV10 relaxation, perturbation theory with a field and Allen–Feldman sums in our DFT code (102 atoms): 713 s on 16 vCPUs (AMD EPYC)."]}